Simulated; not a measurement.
{"series": "on hydroxylated monoclinic ZrO₂(-111), with 4.5 bridging OH per nm²: first ZrL₄ binds at O–H and loses L as HL; and in this step H₂O replaces the grafted group's L with OH, releasing HL", "what_changes": "the ligand L", "about": "These values are gathered from the members' own records, and the series may have further members that aren't given here. A pair of members is compared in the methods that have both. The methods disagree on it if two put it in opposite orders, each by more than any stated margin, and it's otherwise too close to tell if one is within that margin. Signs are counted likewise. A percentage is null where the mean size is within the margin. Agreement between methods doesn't show that they're right.", "quantities": [{"quantity": "the barrier from the lowest earlier minimum on the surface to the saddle, in eV", "methods_and_checks": ["Plane-wave PAW DFT on slabs in the DFT code, with no zero-point terms. A learned potential proposed the structures, r²SCAN+rVV10 converged them, and any other method is a single point on those. This sort of step missed our check against measurements. Against 4 measured apparent activation energies, of silanes with silica's OH and of water with Al–CH₃, with zero-point terms added, r²SCAN+rVV10 was off by 0.27 eV on average (31% of their mean size), and too low in 2. On the same structures the error was 0.26 eV (30%) in HSE06-D3(BJ), 0.28 eV (33%) in rev-vdW-DF2, 0.48 eV (56%) in RPBE. Of 5 differences over 0.3 eV between those cases, r²SCAN+rVV10 had the right sign in 3, and was off by 0.45 eV (55%) on average. One reference was measured in supercritical CO₂, and one is our slope through two measured rates. No barrier of a metal precursor, or on a nitride, was checked. As a rough test of energies, one molecule's ligand exchanges in r²SCAN+rVV10 released this share of a whole cycle's measured heat, which includes the film's condensation: 72% for Al₂O₃. RPBE has no dispersion term, so can put a state that dispersion binds, as it does a large adsorbed molecule, far too high. The methods' agreement is therefore also counted without it."], "members": [{"member": "NEtMe", "note": "Its own record lists a doubt. It counts from the gas bound at another site.", "r²SCAN+rVV10": 0.99, "HSE06-D3(BJ)": 1.05, "rev-vdW-DF2": 0.93, "RPBE": 0.66, "ωB97M-V": 1.12}, {"member": "NMe₂", "note": "Its own record lists a doubt. It counts from the gas bound at another site.", "r²SCAN+rVV10": 1.21, "HSE06-D3(BJ)": 1.28, "rev-vdW-DF2": 1.16, "RPBE": 1.07, "ωB97M-V": 1.33}], "agreement": {"margin": 0.03, "all methods but RPBE": {"on_each_member's_sign": {"agree": 2, "disagree": 0}, "on_each_pair's_order": {"agree": 1, "disagree": 0}}, "all methods": {"on_each_member's_sign": {"agree": 2, "disagree": 0}, "on_each_pair's_order": {"agree": 1, "disagree": 0}}, "HSE06-D3(BJ) against r²SCAN+rVV10": {"on_each_member's_sign": {"agree": 2, "disagree": 0}, "on_each_pair's_order": {"agree": 1, "disagree": 0}, "mean_difference": 0.065, "mean_absolute_difference_as_percent_of_the_mean_size": 5.9, "mean_absolute_difference_in_changes_between_members_as_percent_of_their_mean_size": 4.5}, "rev-vdW-DF2 against r²SCAN+rVV10": {"on_each_member's_sign": {"agree": 2, "disagree": 0}, "on_each_pair's_order": {"agree": 1, "disagree": 0}, "mean_difference": -0.055, "mean_absolute_difference_as_percent_of_the_mean_size": 5.0, "mean_absolute_difference_in_changes_between_members_as_percent_of_their_mean_size": 4.5}, "ωB97M-V against r²SCAN+rVV10": {"on_each_member's_sign": {"agree": 2, "disagree": 0}, "on_each_pair's_order": {"agree": 1, "disagree": 0}, "mean_difference": 0.125, "mean_absolute_difference_as_percent_of_the_mean_size": 11.4, "mean_absolute_difference_in_changes_between_members_as_percent_of_their_mean_size": 4.5}, "RPBE against r²SCAN+rVV10": {"on_each_member's_sign": {"agree": 2, "disagree": 0}, "on_each_pair's_order": {"agree": 1, "disagree": 0}, "mean_difference": -0.235, "mean_absolute_difference_as_percent_of_the_mean_size": 21.4, "mean_absolute_difference_in_changes_between_members_as_percent_of_their_mean_size": 86.4}}}, {"quantity": "the largest rise on the whole way from the reactants to the products, any desorption included, in eV", "methods_and_checks": ["Plane-wave PAW DFT on slabs in the DFT code, with no zero-point terms. A learned potential proposed the structures, r²SCAN+rVV10 converged them, and any other method is a single point on those. This sort of step missed our check against measurements. Against 4 measured apparent activation energies, of silanes with silica's OH and of water with Al–CH₃, with zero-point terms added, r²SCAN+rVV10 was off by 0.27 eV on average (31% of their mean size), and too low in 2. On the same structures the error was 0.26 eV (30%) in HSE06-D3(BJ), 0.28 eV (33%) in rev-vdW-DF2, 0.48 eV (56%) in RPBE. Of 5 differences over 0.3 eV between those cases, r²SCAN+rVV10 had the right sign in 3, and was off by 0.45 eV (55%) on average. One reference was measured in supercritical CO₂, and one is our slope through two measured rates. No barrier of a metal precursor, or on a nitride, was checked. As a rough test of energies, one molecule's ligand exchanges in r²SCAN+rVV10 released this share of a whole cycle's measured heat, which includes the film's condensation: 72% for Al₂O₃. RPBE has no dispersion term, so can put a state that dispersion binds, as it does a large adsorbed molecule, far too high. The methods' agreement is therefore also counted without it."], "members": [{"member": "NEtMe", "note": "Its own record lists a doubt. It counts from the gas bound at another site.", "r²SCAN+rVV10": 0.99, "HSE06-D3(BJ)": 1.05, "rev-vdW-DF2": 0.93, "RPBE": 0.66, "ωB97M-V": 1.12}, {"member": "NMe₂", "note": "Its own record lists a doubt. It counts from the gas bound at another site.", "r²SCAN+rVV10": 1.21, "HSE06-D3(BJ)": 1.28, "rev-vdW-DF2": 1.16, "RPBE": 1.07, "ωB97M-V": 1.33}], "agreement": {"margin": 0.03, "all methods but RPBE": {"on_each_member's_sign": {"agree": 2, "disagree": 0}, "on_each_pair's_order": {"agree": 1, "disagree": 0}}, "all methods": {"on_each_member's_sign": {"agree": 2, "disagree": 0}, "on_each_pair's_order": {"agree": 1, "disagree": 0}}, "HSE06-D3(BJ) against r²SCAN+rVV10": {"on_each_member's_sign": {"agree": 2, "disagree": 0}, "on_each_pair's_order": {"agree": 1, "disagree": 0}, "mean_difference": 0.065, "mean_absolute_difference_as_percent_of_the_mean_size": 5.9, "mean_absolute_difference_in_changes_between_members_as_percent_of_their_mean_size": 4.5}, "rev-vdW-DF2 against r²SCAN+rVV10": {"on_each_member's_sign": {"agree": 2, "disagree": 0}, "on_each_pair's_order": {"agree": 1, "disagree": 0}, "mean_difference": -0.055, "mean_absolute_difference_as_percent_of_the_mean_size": 5.0, "mean_absolute_difference_in_changes_between_members_as_percent_of_their_mean_size": 4.5}, "ωB97M-V against r²SCAN+rVV10": {"on_each_member's_sign": {"agree": 2, "disagree": 0}, "on_each_pair's_order": {"agree": 1, "disagree": 0}, "mean_difference": 0.125, "mean_absolute_difference_as_percent_of_the_mean_size": 11.4, "mean_absolute_difference_in_changes_between_members_as_percent_of_their_mean_size": 4.5}, "RPBE against r²SCAN+rVV10": {"on_each_member's_sign": {"agree": 2, "disagree": 0}, "on_each_pair's_order": {"agree": 1, "disagree": 0}, "mean_difference": -0.235, "mean_absolute_difference_as_percent_of_the_mean_size": 21.4, "mean_absolute_difference_in_changes_between_members_as_percent_of_their_mean_size": 86.4}}}, {"quantity": "the saddle's energy from the gas, in eV", "methods_and_checks": ["Plane-wave PAW DFT on slabs in the DFT code, with no zero-point terms. A learned potential proposed the structures, r²SCAN+rVV10 converged them, and any other method is a single point on those. This sort of step missed our check against measurements. Against 4 measured apparent activation energies, of silanes with silica's OH and of water with Al–CH₃, with zero-point terms added, r²SCAN+rVV10 was off by 0.27 eV on average (31% of their mean size), and too low in 2. On the same structures the error was 0.26 eV (30%) in HSE06-D3(BJ), 0.28 eV (33%) in rev-vdW-DF2, 0.48 eV (56%) in RPBE. Of 5 differences over 0.3 eV between those cases, r²SCAN+rVV10 had the right sign in 3, and was off by 0.45 eV (55%) on average. One reference was measured in supercritical CO₂, and one is our slope through two measured rates. No barrier of a metal precursor, or on a nitride, was checked. As a rough test of energies, one molecule's ligand exchanges in r²SCAN+rVV10 released this share of a whole cycle's measured heat, which includes the film's condensation: 72% for Al₂O₃. RPBE has no dispersion term, so can put a state that dispersion binds, as it does a large adsorbed molecule, far too high. The methods' agreement is therefore also counted without it."], "members": [{"member": "NEtMe", "note": "Its own record lists a doubt.", "r²SCAN+rVV10": -0.22, "HSE06-D3(BJ)": -0.07, "rev-vdW-DF2": -0.12, "RPBE": 0.23, "ωB97M-V": -0.1}, {"member": "NMe₂", "note": "Its own record lists a doubt.", "r²SCAN+rVV10": -0.03, "HSE06-D3(BJ)": 0.1, "rev-vdW-DF2": 0.06, "RPBE": 0.53, "ωB97M-V": 0.08}], "agreement": {"margin": 0.03, "all methods but RPBE": {"on_each_member's_sign": {"agree": 1, "disagree": 0, "too_close_to_tell": 1}, "on_each_pair's_order": {"agree": 1, "disagree": 0}}, "all methods": {"on_each_member's_sign": {"agree": 0, "disagree": 1, "too_close_to_tell": 1}, "on_each_pair's_order": {"agree": 1, "disagree": 0}}, "HSE06-D3(BJ) against r²SCAN+rVV10": {"on_each_member's_sign": {"agree": 1, "disagree": 0, "too_close_to_tell": 1}, "on_each_pair's_order": {"agree": 1, "disagree": 0}, "mean_difference": 0.14, "mean_absolute_difference_as_percent_of_the_mean_size": 112.0, "mean_absolute_difference_in_changes_between_members_as_percent_of_their_mean_size": 10.5}, "rev-vdW-DF2 against r²SCAN+rVV10": {"on_each_member's_sign": {"agree": 1, "disagree": 0, "too_close_to_tell": 1}, "on_each_pair's_order": {"agree": 1, "disagree": 0}, "mean_difference": 0.095, "mean_absolute_difference_as_percent_of_the_mean_size": 76.0, "mean_absolute_difference_in_changes_between_members_as_percent_of_their_mean_size": 5.3}, "ωB97M-V against r²SCAN+rVV10": {"on_each_member's_sign": {"agree": 1, "disagree": 0, "too_close_to_tell": 1}, "on_each_pair's_order": {"agree": 1, "disagree": 0}, "mean_difference": 0.115, "mean_absolute_difference_as_percent_of_the_mean_size": 92.0, "mean_absolute_difference_in_changes_between_members_as_percent_of_their_mean_size": 5.3}, "RPBE against r²SCAN+rVV10": {"on_each_member's_sign": {"agree": 0, "disagree": 1, "too_close_to_tell": 1}, "on_each_pair's_order": {"agree": 1, "disagree": 0}, "mean_difference": 0.505, "mean_absolute_difference_as_percent_of_the_mean_size": 404.0, "mean_absolute_difference_in_changes_between_members_as_percent_of_their_mean_size": 57.9}}}, {"quantity": "the adsorption energy, in eV", "methods_and_checks": ["Plane-wave PAW DFT on slabs in the DFT code, with no zero-point terms. A learned potential proposed the structures, r²SCAN+rVV10 converged them, and any other method is a single point on those. This sort of step missed our check against measurements. Against 4 measured apparent activation energies, of silanes with silica's OH and of water with Al–CH₃, with zero-point terms added, r²SCAN+rVV10 was off by 0.27 eV on average (31% of their mean size), and too low in 2. On the same structures the error was 0.26 eV (30%) in HSE06-D3(BJ), 0.28 eV (33%) in rev-vdW-DF2, 0.48 eV (56%) in RPBE. Of 5 differences over 0.3 eV between those cases, r²SCAN+rVV10 had the right sign in 3, and was off by 0.45 eV (55%) on average. One reference was measured in supercritical CO₂, and one is our slope through two measured rates. No barrier of a metal precursor, or on a nitride, was checked. As a rough test of energies, one molecule's ligand exchanges in r²SCAN+rVV10 released this share of a whole cycle's measured heat, which includes the film's condensation: 72% for Al₂O₃. RPBE has no dispersion term, so can put a state that dispersion binds, as it does a large adsorbed molecule, far too high. The methods' agreement is therefore also counted without it."], "members": [{"member": "NEtMe", "note": "Its own record lists a doubt.", "r²SCAN+rVV10": -1.21, "HSE06-D3(BJ)": -1.12, "rev-vdW-DF2": -1.05, "RPBE": -0.43, "ωB97M-V": -1.22}, {"member": "NMe₂", "note": "Its own record lists a doubt.", "r²SCAN+rVV10": -1.24, "HSE06-D3(BJ)": -1.18, "rev-vdW-DF2": -1.1, "RPBE": -0.54, "ωB97M-V": -1.25}], "agreement": {"margin": 0.03, "all methods but RPBE": {"on_each_member's_sign": {"agree": 2, "disagree": 0}, "on_each_pair's_order": {"agree": 0, "disagree": 0, "too_close_to_tell": 1}}, "all methods": {"on_each_member's_sign": {"agree": 2, "disagree": 0}, "on_each_pair's_order": {"agree": 0, "disagree": 0, "too_close_to_tell": 1}}, "HSE06-D3(BJ) against r²SCAN+rVV10": {"on_each_member's_sign": {"agree": 2, "disagree": 0}, "on_each_pair's_order": {"agree": 0, "disagree": 0, "too_close_to_tell": 1}, "mean_difference": 0.075, "mean_absolute_difference_as_percent_of_the_mean_size": 6.1, "mean_absolute_difference_in_changes_between_members_as_percent_of_their_mean_size": 100.0}, "rev-vdW-DF2 against r²SCAN+rVV10": {"on_each_member's_sign": {"agree": 2, "disagree": 0}, "on_each_pair's_order": {"agree": 0, "disagree": 0, "too_close_to_tell": 1}, "mean_difference": 0.15, "mean_absolute_difference_as_percent_of_the_mean_size": 12.2, "mean_absolute_difference_in_changes_between_members_as_percent_of_their_mean_size": 66.7}, "ωB97M-V against r²SCAN+rVV10": {"on_each_member's_sign": {"agree": 2, "disagree": 0}, "on_each_pair's_order": {"agree": 0, "disagree": 0, "too_close_to_tell": 1}, "mean_difference": -0.01, "mean_absolute_difference_as_percent_of_the_mean_size": 0.8, "mean_absolute_difference_in_changes_between_members_as_percent_of_their_mean_size": 0.0}, "RPBE against r²SCAN+rVV10": {"on_each_member's_sign": {"agree": 2, "disagree": 0}, "on_each_pair's_order": {"agree": 0, "disagree": 0, "too_close_to_tell": 1}, "mean_difference": 0.74, "mean_absolute_difference_as_percent_of_the_mean_size": 60.4, "mean_absolute_difference_in_changes_between_members_as_percent_of_their_mean_size": 266.7}}}, {"quantity": "the reaction energy, in eV", "methods_and_checks": ["Plane-wave PAW DFT on slabs in the DFT code, with no zero-point terms. A learned potential proposed the structures, r²SCAN+rVV10 converged them, and any other method is a single point on those. This sort of step missed our check against measurements. Against 4 measured apparent activation energies, of silanes with silica's OH and of water with Al–CH₃, with zero-point terms added, r²SCAN+rVV10 was off by 0.27 eV on average (31% of their mean size), and too low in 2. On the same structures the error was 0.26 eV (30%) in HSE06-D3(BJ), 0.28 eV (33%) in rev-vdW-DF2, 0.48 eV (56%) in RPBE. Of 5 differences over 0.3 eV between those cases, r²SCAN+rVV10 had the right sign in 3, and was off by 0.45 eV (55%) on average. One reference was measured in supercritical CO₂, and one is our slope through two measured rates. No barrier of a metal precursor, or on a nitride, was checked. As a rough test of energies, one molecule's ligand exchanges in r²SCAN+rVV10 released this share of a whole cycle's measured heat, which includes the film's condensation: 72% for Al₂O₃. RPBE has no dispersion term, so can put a state that dispersion binds, as it does a large adsorbed molecule, far too high. The methods' agreement is therefore also counted without it."], "members": [{"member": "NEtMe", "note": "Its own record lists a doubt.", "r²SCAN+rVV10": -0.86, "HSE06-D3(BJ)": -0.75, "rev-vdW-DF2": -0.88, "RPBE": -1.89, "ωB97M-V": -0.81}, {"member": "NMe₂", "note": "Its own record lists a doubt.", "r²SCAN+rVV10": -0.83, "HSE06-D3(BJ)": -0.75, "rev-vdW-DF2": -0.81, "RPBE": -1.41, "ωB97M-V": -0.81}], "agreement": {"margin": 0.03, "all methods but RPBE": {"on_each_member's_sign": {"agree": 2, "disagree": 0}, "on_each_pair's_order": {"agree": 0, "disagree": 0, "too_close_to_tell": 1}}, "all methods": {"on_each_member's_sign": {"agree": 2, "disagree": 0}, "on_each_pair's_order": {"agree": 0, "disagree": 0, "too_close_to_tell": 1}}, "HSE06-D3(BJ) against r²SCAN+rVV10": {"on_each_member's_sign": {"agree": 2, "disagree": 0}, "on_each_pair's_order": {"agree": 0, "disagree": 0, "too_close_to_tell": 1}, "mean_difference": 0.095, "mean_absolute_difference_as_percent_of_the_mean_size": 11.2, "mean_absolute_difference_in_changes_between_members_as_percent_of_their_mean_size": 100.0}, "rev-vdW-DF2 against r²SCAN+rVV10": {"on_each_member's_sign": {"agree": 2, "disagree": 0}, "on_each_pair's_order": {"agree": 0, "disagree": 0, "too_close_to_tell": 1}, "mean_difference": 0.0, "mean_absolute_difference_as_percent_of_the_mean_size": 2.4, "mean_absolute_difference_in_changes_between_members_as_percent_of_their_mean_size": 133.3}, "ωB97M-V against r²SCAN+rVV10": {"on_each_member's_sign": {"agree": 2, "disagree": 0}, "on_each_pair's_order": {"agree": 0, "disagree": 0, "too_close_to_tell": 1}, "mean_difference": 0.035, "mean_absolute_difference_as_percent_of_the_mean_size": 4.1, "mean_absolute_difference_in_changes_between_members_as_percent_of_their_mean_size": 100.0}, "RPBE against r²SCAN+rVV10": {"on_each_member's_sign": {"agree": 2, "disagree": 0}, "on_each_pair's_order": {"agree": 0, "disagree": 0, "too_close_to_tell": 1}, "mean_difference": -0.805, "mean_absolute_difference_as_percent_of_the_mean_size": 95.3, "mean_absolute_difference_in_changes_between_members_as_percent_of_their_mean_size": 1500.0}}}]}